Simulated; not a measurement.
{"formula": "BaTa2O3(AsO4)2", "space_group": "R-3m", "property": "spin–orbit splittings at the band edges", "method": {"name": "r²SCAN with spin–orbit coupling", "program": "dft", "known_error": "In our tests on 11 semiconductors with no atom heavier than tellurium, r²SCAN's split-off energies were typically 5% under the measured ones (in Carrier and Wei, arXiv:cond-mat/0403409), while its gaps are usually too narrow, and its spin splittings have had only one test against measurement (Sakano et al., arXiv:1205.3005)."}, "notes": ["The bands, and so the gap, were made self-consistent with spin–orbit coupling, with no atom moved.", "The crystal has an inversion, which with time reversal keeps every level twofold, so no band's spins are split.", "The remaining notes are on the crystal's structure and ground state.", "In a wide-gap oxide of Ti, V, Nb, Ta, Mo or W, the gap in r²SCAN is typically 0 to 15% below the measured edge of absorption, by our tests."], "caution": "The crystal's structure or ground state is in some doubt; see the notes after the results.", "structure": {"cell": {"a": 5.456, "c": 28.942}, "sites": [["Ba", "3a", 0, 0, 0], ["Ta", "6c", 0, 0, 0.1305], ["As", "6c", 0, 0, 0.398], ["O", "6c", 0, 0, 0.341], ["O", "9d", 0.5, 0, 0.5], ["O", "18h", 0.1648, 0.8352, 0.0845]], "relaxed_in": "r²SCAN", "starting_structure": "a calculated one, made by putting other elements into a structure from the Materials Project or the Crystallography Open Database and relaxing it with the learned potential PET-OMat"}, "values": {"r²SCAN_gap_without_the_coupling_eV": 3.32, "r²SCAN_gap_with_the_coupling_eV": 3.24, "valence_top_at": "Γ", "conduction_bottom_at": "Γ", "valence_spin_splitting_meV": 0, "valence_spin_splitting_coefficient_α_eV_Å": 0, "conduction_spin_splitting_meV": 0, "conduction_spin_splitting_coefficient_α_eV_Å": 0}, "ground_state": {"method": "r²SCAN", "program": "dft", "energy_above_hull_meV_per_atom": 13, "magnetic_order": "none"}, "notes_on_the_results": {"notes": ["Without the coupling, the valence edge at Γ has three levels within 124 meV. With it, the second pair of levels there lies 34 meV lower than the first, and the third 139 meV lower. The closest fit to one threefold level has a split-off energy of 47 meV. That doesn't count as a value, since unrelated levels can fit so small an energy by chance.", "Without the coupling, the conduction edge at Γ has three levels within 389 meV. With it, the second pair of levels there lies 327 meV higher than the first, and the third 675 meV higher. The closest fit to one threefold level has a split-off energy of 428 meV, with the reverse of the coupling's sign in p orbitals. That doesn't count as a value, since levels so far apart may be unrelated, and fit by chance.", "The remaining notes are on the crystal's structure and ground state.", "The crystal lies 13 meV per atom above another structure of this formula, one from our own calculations in space group R-3c."]}, "run_times": {"this_property": ["r²SCAN+SOC single point with band energies (16 atoms, 49 k-points, with a search for the band edges over many further k-points): 16 s on 16 vCPUs (AMD EPYC)."]}}